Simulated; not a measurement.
{"formula": "Tl3TaS4", "space_group": "I-43m", "property": "shifts of the vibrations at Γ with pressure", "method": {"name": "harmonic modes at Γ, from force constants by displacements in r²SCAN+rVV10, in cells with 2% less and more volume, with the shape and atoms relaxed", "program": "The DFT code, with our own scripts for the modes and their slopes", "known_error": "In our tests on 14 insulators without moments, half of 62 measured slopes, all under 10 cm⁻¹ per GPa, were met within 0.4, and nine in ten within 1.1."}, "notes": ["A Grüneisen parameter is −d ln ν/d ln V, and a slope is that times the frequency over the bulk modulus, both at zero pressure and 0 K.", "Under 50 cm⁻¹ neither a Grüneisen parameter nor a slope counts as a value, since a small error in the forces can change them much.", "In our tests, two codes' Grüneisen parameters differed by up to 0.15 for lines above 170 cm⁻¹, and mostly by up to 0.4 for those from 90 to 150, and none under 90 was compared. For a line near 90 cm⁻¹ that pressure softens fast, they were −5.9 and −4.4.", "Polar modes are taken at their transverse frequencies.", "The vibrations are calculated without spin–orbit coupling, which can shift them with such heavy atoms.", "The remaining notes are on the crystal's structure and ground state.", "The gap in r²SCAN+rVV10 is typically 20 to 30% too narrow, by our tests.", "With spin–orbit coupling a gap in r²SCAN+rVV10 is usually too narrow, so it needn't be nearer the real one than the gap without."], "caution": "Some of these results are doubtful; see the notes after them.", "values": {"highest_mode_slope_cm-1_per_GPa": 1.4, "highest_mode_gruneisen_parameter": 0.09, "least_gruneisen_parameter_of_modes_from_50_cm-1": 0.09, "modes": [{"frequency_cm-1": 29, "symmetry": "T2", "allowed_in": "Raman and infrared", "gruneisen_parameter": null, "slope_cm-1_per_GPa": null, "kinetic_energy_and_motion": "Tl 86%"}, {"frequency_cm-1": 34, "symmetry": "T1", "allowed_in": "neither Raman nor infrared", "gruneisen_parameter": null, "slope_cm-1_per_GPa": null, "kinetic_energy_and_motion": "Tl 91%"}, {"frequency_cm-1": 69, "symmetry": "T2", "allowed_in": "Raman and infrared", "gruneisen_parameter": 2.6, "slope_cm-1_per_GPa": 6.4, "kinetic_energy_and_motion": "Tl 46%, Ta 35%, S 19%"}, {"frequency_cm-1": 124, "symmetry": "T1", "allowed_in": "neither Raman nor infrared", "gruneisen_parameter": 2.3, "slope_cm-1_per_GPa": 10.3, "kinetic_energy_and_motion": "S 91%; turns TaS₄ groups"}, {"frequency_cm-1": 162, "symmetry": "T2", "allowed_in": "Raman and infrared", "gruneisen_parameter": 0.2, "slope_cm-1_per_GPa": 1.2, "kinetic_energy_and_motion": "S 86%; bends TaS₄ groups"}, {"frequency_cm-1": 165, "symmetry": "E", "allowed_in": "Raman", "gruneisen_parameter": 0.4, "slope_cm-1_per_GPa": 2.1, "kinetic_energy_and_motion": "S 100%; bends TaS₄ groups"}, {"frequency_cm-1": 400, "symmetry": "T2", "allowed_in": "Raman and infrared", "gruneisen_parameter": 0.21, "slope_cm-1_per_GPa": 3.0, "kinetic_energy_and_motion": "S 78%, Ta 22%; stretches Ta–S antisymmetrically"}, {"frequency_cm-1": 428, "symmetry": "A1", "allowed_in": "Raman", "gruneisen_parameter": 0.09, "slope_cm-1_per_GPa": 1.4, "kinetic_energy_and_motion": "S 100%; stretches Ta–S symmetrically"}], "bulk_modulus_GPa": 28}, "structure": {"cell": {"a": 7.652}, "sites": [["Tl", "6b", 0, 0.5, 0.5], ["Ta", "2a", 0, 0, 0], ["S", "8c", 0.1718, 0.1718, 0.1718]], "relaxed_in": "r²SCAN+rVV10", "starting_structure": "a measured one from the Crystallography Open Database"}, "ground_state": {"method": "r²SCAN+rVV10", "program": "dft", "energy_above_hull_meV_per_atom": 0, "magnetic_order": "none"}, "notes_on_the_results": {"notes": ["Its harmonic spectrum, by frozen waves, has a mode of 7i cm⁻¹ at H, so the crystal may distort at 0 K, and all of this is for the undistorted structure."]}, "run_times": {"this_property": ["r²SCAN+rVV10 relaxation in a fixed cell, 3 runs (8 atoms, 6×6×6 k-mesh): from 13 s (1 step) to 23 s (3 steps) on 4 vCPUs (AMD EPYC), summing to 57 s.", "r²SCAN+rVV10 finite-difference Γ-point phonons with their ground state, 3 runs (8 atoms, 4×4×4 k-mesh): 13 to 16 s each on 16 vCPUs, summing to 43 s.", "Together these used 15 vCPU-minutes."]}}